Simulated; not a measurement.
{"formula": "Sr4Al6CrO16", "space_group": "I-4m2", "property": "band gap under pressure", "method": {"name": "r²SCAN, from cells of slightly less and more volume with the shape and atoms relaxed, at 0 K", "program": "dft", "known_error": "In our tests of r²SCAN on nine mostly stiff crystals without moments, the gap's dE/d ln V was on average 1.0 eV from the measured one and its dE/dP 7 meV per GPa, though a soft crystal's error per GPa can be many times that."}, "notes": ["The remaining notes are on the crystal's structure and ground state.", "In a chromate or an alkali metal's vanadate, the gap in r²SCAN can be too wide, as four were by 15 to 23% in our tests."], "caution": "Some of these results are doubtful; see the notes after them.", "values": {"gap_slope_with_pressure_meV_per_GPa": -12.5, "gap_slope_with_log_volume_eV": 1.17, "least_direct_gap_slope_with_log_volume_eV": 1.17, "hydrostatic_bulk_modulus_GPa": 93.8}, "measured": ["Measured on Sr8(CrO4)2Al12O24 (sodalite type): bulk modulus 78 GPa."], "structure": {"cell": {"a": 9.402, "c": 9.552}, "sites": [["Sr", "8g", 0.2435, 0.2435, 0], ["Al", "2a", 0, 0, 0], ["Al", "2b", 0, 0, 0.5], ["Al", "8i", 0.2485, 0, 0.2532], ["Cr", "2c", 0, 0.5, 0.25], ["O", "8h", 0.3388, 0.8388, 0.25], ["O", "8i", 0.1553, 0, 0.0966], ["O", "8i", 0.1635, 0, 0.4145], ["O", "8i", 0.3572, 0, 0.8507]], "relaxed_in": "r²SCAN", "starting_structure": "a calculated one from the Materials Project"}, "ground_state": {"method": "r²SCAN", "program": "dft", "energy_above_hull_meV_per_atom": 8, "band_gap_eV": 2.81, "magnetic_order": "none"}, "notes_on_the_results": {"notes": ["With 2% less and more volume (steps of 0.02 in ln V), and the shape and atoms relaxed, the pressure changes by +1.94 and −1.81 GPa, which is a bulk modulus of 93.8 GPa. Each 1% of volume changes a by 0.35% and c by 0.30%.", "The r²SCAN gap changes by −24 meV when squeezed and by +23 meV when stretched, so dE/d ln V is 1.17 eV and dE/dP is −12.5 meV per GPa.", "The gap stays direct, so the least direct gap has nearly the same slope.", "Its elastic constants didn't settle whether the structure is mechanically stable, and these results are for it with its symmetry kept.", "The remaining notes are on the crystal's structure and ground state.", "The crystal lies 8 meV per atom above another structure of this formula, in space group Pna2_1."]}, "run_times": {"this_property": ["r²SCAN relaxation in a fixed cell, 5 runs (27 atoms, 5×5×5 k-mesh): from 23 s (3 steps) to 37 s (4 steps) on 16 vCPUs (AMD EPYC), summing to 2.4 min.", "r²SCAN single point with band energies, 3 runs (27 atoms, 3×3×3 k-mesh, bands at 28 k-points): 13 to 16 s each on 16 vCPUs (AMD EPYC), summing to 43 s.", "Together these used 49 vCPU-minutes."]}}